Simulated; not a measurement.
{"formula": "Cr5B3", "space_group": "I4/mcm", "property": "dilute substitutional solute", "of": {"solute": "Sr", "on_the_site_of": "Cr"}, "method": {"name": "r²SCAN supercell, relaxed in a fixed cell and corrected for its strain", "program": "dft", "known_error": "In pure non-magnetic metals, plain r²SCAN missed 22 measured heats of solution by 0.13 eV on average and up to 0.5, 32 changes of volume by 0.6 Å³ and up to 3.8, with transition metals' the worst, and 18 bindings with a vacancy by 0.07 eV and up to 0.2, and all three heats at saturation were 0.3 to 0.7 eV too high; no compound was checked."}, "notes": ["One atom of Sr took the place of one of Cr in a supercell of 80 atoms that repeats every 9.9 Å, and the atoms were relaxed in the fixed cell. Each of two unlike sites was calculated.", "An element's sites are numbered in the order in which the structure lists them.", "The remaining notes are on the crystal's structure and ground state.", "r²SCAN puts the magnetic metals Cr, Fe and Co too low in energy beside many of their compounds, so one that has been made can seem unstable, most of all where that element is among its competing phases."], "structure": {"cell": {"a": 5.41, "c": 9.862}, "sites": [["Cr", "4c", 0, 0, 0], ["Cr", "16l", 0.1714, 0.6714, 0.1459], ["B", "4a", 0, 0, 0.25], ["B", "8h", 0.3819, 0.8819, 0]], "relaxed_in": "r²SCAN", "starting_structure": "a calculated one from the Materials Project"}, "values": {"heat_of_solution_from_its_element_eV": null, "heat_of_solution_at_saturation_eV": null, "change_of_volume_Å3_per_solute_atom": null}, "ground_state": {"method": "r²SCAN", "program": "dft", "energy_above_hull_meV_per_atom": 39, "magnetic_order": "none"}, "notes_on_the_results": {"notes": ["With the Sr on Cr2, a check fails. It changes the moments of atoms over 5.0 Å away by up to 0.6 μB, so the supercell has left the crystal's magnetic state. So the numbers below are only as calculated, and none counts as a value.", "Its heat of solution on Cr2 is 7.36 eV, counted from fcc Sr (space group Fm-3m, ferromagnetic in r²SCAN, unlike the real metal; the moments lower that metal by about 8 meV per Sr atom). By these energies the host lies above a mixture of other phases, and so can't grow in equilibrium. The conditions that those would set stand in for its growth, with a chemical potential, counted from the element at 0 K, of 0.00 eV for Cr. The heat would be 10.01 eV on Cr1. None of the compounds of Sr that were calculated would form first in that growth, so the heat at saturation is the same. The higher the heat at saturation, the less dissolves there. The other elements' sites weren't calculated, and may be cheaper. The host lies 39 meV per atom above its competing phases of other formulas, and is taken as level with them for the chemical potentials, which is a convention: setting them by the host and some of those phases could move a heat by many times that much.", "With the Sr on Cr2, relaxing moves the nearest atoms: 5 B by 0.05 to 0.29 Å outwards; 3 Cr by 0.04 to 0.18 Å outwards. The Sr ends 0.34 Å off the site, and as nearest neighbours has 6 Cr at 2.34 to 2.75 Å and 5 B at 2.43 to 2.50 Å. By the cell's stress and the host's bulk modulus, each atom of Sr would swell the crystal by 18.8 Å³, or 208% of a mean atom's volume. For the fixed cell's strain, 0.31 eV has been taken off its energy there. For a large misfit, larger cells changed the heats by up to 0.2 eV in our three tests, and may change them by more. The Sr itself has next to no moment. The cell has a net moment of 1.57 μB. The host's largest moments, up to 1.32 μB, are on 1 Cr at 2.4 Å from the solute's site. The heat is that of this magnetic state, though a real metal may screen such moments, and the functional may overstate them.", "On Cr1 the Sr would change the volume by +17.4 Å³, and has 6 B at 2.35 to 2.62 Å and 8 Cr at 2.59 Å.", "No site between the atoms was calculated. Each cell was relaxed again after the Sr had been pushed 0.3 Å off its place, so that no symmetry could hold it. That gained no more than 0.02 eV. A lower form may still have been missed. Zero-point motion and the entropy of vibrations are left out."]}, "run_times": {"this_property": ["Choice of a supercell: 2 s on 16 vCPUs (AMD EPYC).", "r²SCAN single point (16 atoms, 960 k-points): 67 s on 16 vCPUs (AMD EPYC).", "r²SCAN single point, 6 runs: from 44 s (80 atoms, 3×3×3 k-mesh, spin-polarised) to 22 min (80 atoms, 192 k-points, spin-polarised) on 16 vCPUs (AMD EPYC), summing to 32 min.", "r²SCAN relaxation in a fixed cell, 8 runs (80 atoms, 3×3×3 k-mesh): from 20 s (5 steps) to 8.5 min (spin-polarised, 6 steps) on 16 vCPUs (AMD EPYC), summing to 25 min.", "Together these used 16 vCPU-hours.", "Its runs, timed or not, include those on the perfect crystal, but not any shared ones behind its elements' energies and its competing phases."]}}